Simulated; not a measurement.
{"material": "amorphous ZrSiO₄", "defect": "Sb in place of Si", "method": "These results are calculated by density functional theory, in the hybrid HSE06 unless a key names another functional. The film is modelled by 6 periodic cells, with no surface, which were chosen from 8 for a low energy, a wide gap and few dangling bonds. First the learned potential PET-MAD-S 1.6 quenched them from the melt at about 70 K/ps, with springs to keep hot anions from pairing. r²SCAN then aged each by keeping whichever of over 100 local disturbances lowered it, and r²SCAN+rVV10 relaxed it to zero stress. Plain r²SCAN then relaxed its atoms once more. Each site is a random Si atom of a cell. The film only relaxes about the defect, and isn't melted or annealed with it, so an impurity that was there during growth may be bonded otherwise. Our plane-wave PAW DFT code relaxed each charge at fixed volume and spin, first in r²SCAN (500 eV) from distorted starts and from the neighbouring charges' structures, and then in HSE06 (450 eV) from the best of those, at Γ. Spin–orbit coupling and zero-point motion are left out. Charged cells have Kumagai and Oba's correction, and vertical levels that of Gake et al., both in our own code, with the film's dielectric constants from perturbation theory in r²SCAN, at Γ in one to three of its cells.", "known_error": "In our tests, mostly on vacancies, H and main-group guests in oxides and nitrides, a site's thermodynamic level in HSE06 moved by 0.05 eV in VASP at the same structures (root mean square), by 0.2 in a cell four times as large, and by 0.2 with 60% more starts, which moved a mean of six sites by 0.1. Most hardly moved, and a few by 1 eV or more. Those starts moved HSE06's vertical levels by 0.4 eV, and formation energies in both HSE06 and r²SCAN by 0.2, apart from two sites in Si₃N₄. Where we compared them, HSE06's gaps of such cells lay from about 1.5 eV under measured ones (SiO₂ and AlN) to about 1 over (Nb₂O₅), so whether a level near an edge is in a real film's gap isn't settled.", "check_against_measurements": "In HSE06, eleven vertical levels in amorphous oxides were 0.9 eV from measured absorption, photoemission and detrapping energies (root mean square), which misses our bar of 0.6, though an absorption also has the attraction that these leave out. The error in a change was 1.2 eV, against 2.1 for predicting none. HSE06's thermodynamic levels in two silicate glasses failed against redox potentials in melts: under 80% of pairs were in order, and changes were worse than predicting none. A melt compensates each charge and these cells don't, and the errors follow the defect's charge, by about 1 eV for each unit.", "definitions": "A level is the Fermi level at which two relaxed charges are equal in energy, whatever barrier lies between them. A vertical level keeps the atoms of its first charge, and has no attraction between electron and hole. Each method's edges are its own highest filled and lowest empty levels of the same cell with nothing added. They can be tail states, and they and the film's own traps can lie on the miscoordinated atoms that a fast quench leaves. U is the level at which a charge gains an electron less that at which it loses one. It is given only at sites where every carrier is on or beside the defect, and the spin on the Sb changes in both steps with no bond between anions made or broken, so its mean needn't be the difference of the mean levels. A carrier counts as spread if under about half of it lies in a sphere of 15 atoms' volume. So small a cell can't hold a shallow, hydrogen-like state. A state with no unpaired electron is spin-restricted. Each method has its own state of each charge, which is the lowest that it found, except that one with a spread carrier has to be 0.7 eV lower to count, and one with a carrier trapped elsewhere 0.5 eV. Charges that weren't tried can be lower, as the film itself can trap further carriers. A bond is any contact within 0.45 Å of the covalent radii's sum that no third atom bridges at over 80°. Formation energies have the Fermi level at the method's own valence edge, and exchange atoms with rhombohedral Sb and Si. They leave out what the glass itself gained, where undoing the defect shows a gain. If the Sb held all the change, its formal valence would be the charge plus 4. An atom's spin or share is that in its Voronoi cell.", "charges_tried": ["+1", "0", "−1"], "site": "6 of 6", "place_angstrom": [4.84, 1.78, 5.86], "bonds_of_the_Si_that_was_there_in_r2scan": "O at 1.59, O at 1.62, O at 1.67, O at 1.67 Å", "the_host_cells_atoms_by_number_of_bonds_in_r2scan": {"O": {"2": 35, "3": 34, "4": 3}, "Si": {"4": 18}, "Zr": {"5": 2, "6": 10, "7": 6}}, "structure_before_relaxing_made_from_the_r2scan_host": {"lattice_angstrom": [[11.493, 0.127, -0.229], [0.129, 11.53, 0.532], [-0.223, 0.533, 11.874]], "positions_angstrom": {"O1": [0.69, 11.19, 5.48], "O2": [3.76, 3.92, 1.26], "O3": [10.2, 10.14, 3.83], "O4": [6.95, 8.45, 7.84], "O5": [6.27, 6.02, 8.61], "O6": [3.19, 11.39, 8.85], "O7": [3.93, 5.15, 7.48], "O8": [8.71, 8.94, 1.39], "O9": [8.44, 11.08, 5.5], "O10": [2.68, 10.1, 6.4], "O11": [10.08, 3.16, 7.82], "O12": [5.23, 7.72, 4.8], "O13": [10.98, 7.57, 9.25], "O14": [10.46, 5.07, 10.06], "O15": [11.54, 8.64, 5.4], "O16": [4.95, 1.86, 7.53], "O17": [3.82, 9.1, 10.24], "O18": [7.54, 11.36, 7.92], "O19": [10.24, 3.72, 0.63], "O20": [3.02, 7.05, 5.9], "O21": [3.48, 1.28, 5.2], "O22": [6.88, 4.84, 4.14], "O23": [6.75, 7.47, 2.42], "O24": [1.28, 9.05, 11.17], "O25": [6.57, 9.98, 9.75], "O26": [8.97, 4.36, 5.8], "O27": [11.13, 8.78, 13.45], "O28": [5.29, 3.03, 3.14], "O29": [2.55, 6.64, 0.9], "O30": [4.29, 5.33, 4.16], "O31": [8.18, 4.93, 10.75], "O32": [4.55, 6.66, 10.72], "O33": [1.39, 9.73, 3.57], "O34": [9.21, 3.63, 3.26], "O35": [4.28, 10.37, 4.34], "O36": [6.21, 10.03, 1.52], "O37": [0.1, 1.9, 9.8], "O38": [2.37, 0.59, 2.05], "O39": [9.17, 9.41, 8.63], "O40": [11.55, 9.71, 7.76], "O41": [2.96, 7.49, 3.36], "O42": [4.43, 7.83, 7.79], "O43": [8.82, 8.46, 5.57], "O44": [0.95, 11.07, 9.72], "O45": [5.23, 10.45, 7.42], "O46": [7.61, 9.39, 3.67], "O47": [5.19, 3.4, 5.66], "O48": [7.07, 6.38, 6.16], "O49": [8.57, 1.82, 6.14], "O50": [11.35, 6.31, 6.96], "O51": [7.18, 7.32, 10.57], "O52": [2.22, 6.84, 8.62], "O53": [2.78, 11.99, 0.08], "O54": [0.15, 0.36, 0.32], "O55": [9.56, 6.41, 0.81], "O56": [5.38, 3.83, 9.91], "O57": [4.55, 0.02, 10.54], "O58": [10.07, 11.45, 10.59], "O59": [1.4, 2.62, 0.62], "O60": [7.43, 3.57, 7.74], "O61": [6.29, 3.94, 0.83], "O62": [5.07, 1.53, 1.05], "O63": [3.18, 9.65, 1.08], "O64": [9.4, 2.46, 10.74], "O65": [1.08, 3.78, 8.33], "O66": [8.83, 6.71, 8.18], "O67": [0.55, 1.43, 7.18], "O68": [9.76, 8.74, 11.14], "O69": [8.99, 6.11, 3.79], "O70": [1.56, 5.66, 10.85], "O71": [0.67, 4.98, 2.42], "O72": [6.17, 1.0, 5.34], "Si73": [0.12, 2.5, 8.3], "Si74": [5.39, 4.18, 4.24], "Si75": [7.24, 8.97, 2.07], "Si76": [8.52, 4.61, 4.3], "Si77": [9.54, 4.05, 10.99], "Si78": [10.55, 1.3, 10.58], "Si79": [7.65, 9.83, 8.53], "Si80": [5.1, 3.08, 1.51], "Si81": [3.36, 6.64, 7.47], "Si82": [7.32, 6.81, 7.65], "Si83": [8.76, 3.23, 6.93], "Si84": [0.22, 9.81, 4.7], "Si85": [9.93, 8.02, 0.87], "Si86": [7.61, 0.58, 5.95], "Si87": [3.86, 6.85, 4.49], "Si88": [8.87, 9.81, 4.64], "Si89": [1.6, 1.04, 0.66], "Zr90": [2.65, 11.39, 4.5], "Zr91": [10.99, 9.79, 9.79], "Zr92": [1.9, 8.35, 1.93], "Zr93": [1.38, 11.11, 7.67], "Zr94": [9.2, 6.89, 10.25], "Zr95": [5.49, 4.02, 8.0], "Zr96": [1.93, 4.5, 0.93], "Zr97": [0.52, 5.55, 8.96], "Zr98": [2.58, 10.75, 10.82], "Zr99": [4.62, 11.22, 1.19], "Zr100": [10.51, 8.03, 7.04], "Zr101": [10.24, 4.96, 2.11], "Zr102": [5.49, 8.12, 9.6], "Zr103": [6.39, 4.79, -0.94], "Zr104": [2.58, 7.43, 10.82], "Zr105": [4.42, 9.31, 6.1], "Zr106": [7.33, 7.28, 4.37], "Zr107": [5.13, 11.56, 9.09], "Sb108": [4.84, 1.78, 5.86]}}, "gap_in_hse06_ev": 5.68, "gap_in_r2scan_ev": 4.44, "levels": [{"charges": "+1/0", "above_valence_edge_in_hse06_ev": 3.18, "below_conduction_edge_in_hse06_ev": 2.49, "above_valence_edge_in_r2scan_ev": 2.26}, {"charges": "0/−1", "above_valence_edge_in_hse06_ev": 2.37, "below_conduction_edge_in_hse06_ev": 3.31, "above_valence_edge_in_r2scan_ev": 1.63}, {"charges": "+1/−1", "above_valence_edge_in_hse06_ev": 2.77, "below_conduction_edge_in_hse06_ev": 2.9, "above_valence_edge_in_r2scan_ev": 1.94}], "vertical_levels": [{"from_charge": "+1", "to_charge": "0", "above_valence_edge_in_hse06_ev": 4.82, "below_conduction_edge_in_hse06_ev": 0.86}, {"from_charge": "0", "to_charge": "+1", "above_valence_edge_in_hse06_ev": 1.15, "below_conduction_edge_in_hse06_ev": 4.53}, {"from_charge": "0", "to_charge": "−1", "above_valence_edge_in_hse06_ev": 4.21, "below_conduction_edge_in_hse06_ev": 1.46}, {"from_charge": "−1", "to_charge": "0", "above_valence_edge_in_hse06_ev": 0.76, "below_conduction_edge_in_hse06_ev": 4.92}], "u_by_charge_in_hse06_ev": {"0": -0.82}, "states_in_hse06": [{"charge": "+1", "unpaired_electrons": 0, "lowest_of_the_charges_tried_at_fermi_levels": "below 2.77 eV", "formation_energy_in_r2scan_ev": 3.29, "correction_included_in_hse06_ev": 0.28, "bonds_of_the_added_Sb": "O at 1.85, O at 1.89, O at 1.95, O at 1.99, O at 2.00 Å", "unpaired_electrons_tried_in_either_method": [0], "starts": {"HSE06": 1, "r²SCAN": 7}, "largest_force_ev_per_angstrom": 0.014, "relaxed_positions_of_atoms_that_moved_over_0.15_angstrom": {"O3": [10.27, 9.93, 3.72], "O7": [4.03, 5.28, 7.49], "O9": [8.81, 11.12, 5.42], "O11": [10.24, 3.34, 7.79], "O16": [5.07, 1.91, 7.73], "O18": [7.65, 11.26, 7.73], "O21": [3.25, 1.34, 5.03], "O25": [6.43, 10.06, 9.57], "O39": [9.08, 9.31, 8.8], "O40": [11.4, 9.79, 7.74], "O42": [4.39, 8.0, 7.81], "O45": [5.15, 11.08, 7.05], "O49": [8.86, 1.78, 6.33], "O62": [4.98, 1.5, 1.16], "O65": [1.23, 3.78, 8.39], "O72": [6.62, 1.15, 5.08], "Si86": [7.93, 0.58, 5.87], "Zr90": [2.49, 11.34, 4.42], "Zr107": [5.08, 11.65, 9.27], "Sb108": [4.92, 1.43, 5.85]}}, {"charge": "0", "unpaired_electrons": 1, "carriers": "on or beside the defect", "formation_energy_in_r2scan_ev": 5.55, "bonds_of_the_added_Sb": "O at 1.98, O at 2.04, O at 2.04, O at 2.13, O at 2.15 Å", "atoms_with_most_spin": [{"atom": "Sb108", "spin": 0.34}, {"atom": "O21", "spin": 0.3, "from_the_added_atom_angstrom": 2.0, "bonds": "Sb at 2.04, Zr at 2.06, Zr at 2.74 Å"}, {"atom": "O72", "spin": 0.12, "from_the_added_atom_angstrom": 2.0, "bonds": "Si at 1.59, Sb at 1.98 Å"}], "unpaired_electrons_tried_in_either_method": [1], "starts": {"HSE06": 1, "r²SCAN": 11}, "largest_force_ev_per_angstrom": 0.014, "relaxed_positions_of_atoms_that_moved_over_0.15_angstrom": {"O1": [0.59, 11.06, 5.49], "O3": [10.2, 9.97, 3.77], "O9": [8.79, 11.0, 5.64], "O10": [2.62, 9.93, 6.4], "O11": [10.27, 3.45, 7.81], "O21": [2.81, 1.11, 5.4], "O25": [6.45, 9.99, 9.64], "O26": [8.96, 4.18, 5.69], "O35": [4.22, 10.51, 4.36], "O38": [2.18, 0.6, 2.07], "O45": [5.17, 10.95, 7.06], "O49": [8.98, 1.68, 6.52], "O65": [1.26, 3.78, 8.39], "O72": [6.74, 1.24, 5.23], "Si84": [0.17, 9.66, 4.71], "Si86": [7.95, 0.57, 6.03], "Zr90": [2.44, 11.32, 4.43], "Sb108": [4.82, 1.38, 5.67]}}, {"charge": "−1", "unpaired_electrons": 0, "carriers": "on or beside the defect", "lowest_of_the_charges_tried_at_fermi_levels": "above 2.77 eV", "formation_energy_in_r2scan_ev": 7.18, "correction_included_in_hse06_ev": -0.02, "bonds_of_the_added_Sb": "O at 1.96, O at 2.11, O at 2.24, O at 2.24 Å", "unpaired_electrons_tried_in_either_method": [0, 2], "starts": {"HSE06": 1, "r²SCAN": 19}, "largest_force_ev_per_angstrom": 0.019, "relaxed_positions_of_atoms_that_moved_over_0.15_angstrom": {"O1": [0.47, 10.86, 5.48], "O2": [3.71, 3.85, 1.41], "O3": [10.21, 9.77, 3.7], "O9": [8.93, 11.14, 5.46], "O10": [2.58, 9.75, 6.45], "O11": [10.23, 3.47, 7.9], "O15": [11.51, 8.32, 5.39], "O16": [5.12, 1.88, 7.64], "O18": [7.74, 11.18, 7.76], "O21": [2.37, 0.8, 5.57], "O22": [6.98, 4.95, 4.04], "O25": [6.45, 10.03, 9.59], "O33": [1.37, 9.51, 3.6], "O35": [4.19, 10.56, 4.43], "O38": [2.03, 0.65, 2.15], "O39": [9.08, 9.2, 8.86], "O40": [11.39, 9.73, 7.69], "O45": [5.18, 10.93, 7.12], "O47": [5.46, 3.56, 5.75], "O49": [8.96, 1.74, 6.51], "O53": [2.7, 11.89, 0.18], "O60": [7.55, 3.6, 7.83], "O62": [4.97, 1.47, 1.2], "O65": [1.24, 3.72, 8.4], "O67": [0.36, 1.42, 7.22], "O72": [6.76, 1.15, 5.2], "Si74": [5.53, 4.23, 4.3], "Si83": [8.89, 3.27, 7.04], "Si84": [0.17, 9.47, 4.68], "Si86": [8.03, 0.57, 5.96], "Zr90": [2.33, 11.28, 4.48], "Zr93": [1.37, 11.19, 7.49], "Sb108": [4.87, 1.4, 5.61]}}]}